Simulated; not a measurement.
{"material": "amorphous SiO₂/largely crystalline HfO₂ with an oxide layer of 50% Mo and 50% Yb", "family": "dipole layers between amorphous silica and largely crystalline hafnia", "design": {"dopant": "Yb", "codopant": "Mo", "share": 50}, "added_cations_1e14_per_cm2": {"Mo": 3.63, "Yb": 3.63}, "method": "Learned potentials made this structure. NEP89 quenched the two films, and PET-MAD relaxed them, and then, with every mass set to 25 u, melted the middle of the stack at 5000 K, held it at 3200 K for 4.5 ps, cooled it to 1400 K in 9 ps and then to 100 K, and relaxed it. r²SCAN in VASP at 420 eV (PAW, Γ point, dipole correction) then relaxed it for up to 12 steps, towards 0.12 eV/Å. Atoms tagged 0 stayed where the potentials put them, and those tagged 2 moved as one body. A threshold shift is the vacuum step of a blank, which is the same stack with a layer of HfO₂, less this stack's. The learned potential is poor for open 4f shells, so it melted Lu in place of Yb, and only the DFT relaxation tells the two apart. There Yb is trivalent, with its 4f electrons held in the core, so their levels are left out of the gap. Our DFT code has no PAW file of Eu, Gd or Yb with 4f in the core, so VASP calculated these cells. The undoped ones are our DFT code's.", "check_against_measurements": "This method missed its check: for six elements, differences between mean shifts were 0.32 V off, where 0.25 was allowed and predicting no change gives 0.44. That supports a large change's direction, and not its size. The other quantities are unchecked. No measured shift was compared for Mo. No measured shift was compared for Yb.", "limits": "There is no silicon channel, gate metal or fixed charge, and the layer was put at the interface by hand. The potentials have no explicit long-range electrostatics. PET-MAD's energies favour large dipoles more than r²SCAN's do, so it probably exaggerates differences between layers. The slab's free faces can set its gap. The melt's height is fixed by an assumed volume for each oxide, which the added thickness mostly repeats.", "note": "This is one small glass. Its step scatters from glass to glass by 0.6 to 1.2 V, depending on the layer, so only the mean of many is a prediction. A state's shares are of its weight inside VASP's PAW spheres, and another division would give other shares.", "zero_of_the_shifts": "The blank only adds HfO₂ to HfO₂, which should shift nothing, yet its vacuum step lies 0.26 ± 0.05 V from that of the stack with no layer, for an unknown cause. So the zero of these shifts is unsure by about that much, and those from the blank were mostly more negative than the measured ones. This layer's mean shift is negative from the blank and positive from the stack with no layer, so the calculation doesn't show which way it moves a threshold.", "threshold_shift_of_all_cells_V": {"mean": -0.118, "standard_error": 0.078, "cells": 128, "mean_from_the_stack_with_no_layer": 0.147}, "r2SCAN": {"vacuum_step_hafnia_less_silica_eV": -3.054, "slab_gap_eV": 0.707, "highest_filled_state_shares": {"O": 0.88, "Si": 0.01, "Hf": 0.0, "Mo": 0.01, "Yb": 0.1}, "lowest_empty_state_shares": {"O": 0.18, "Si": 0.0, "Hf": 0.07, "Mo": 0.75, "Yb": 0.0}, "threshold_shift_V": 1.952, "largest_force_left_eV_per_angstrom": 0.117, "dopants": {"Mo": {"effective_coordination_number": 3.89, "oxygen_bond_angstrom": 1.788, "share_of_its_oxygens_on_Si": 0.12, "share_of_its_oxygens_on_Hf": 0.53}, "Yb": {"effective_coordination_number": 5.33, "oxygen_bond_angstrom": 2.215, "share_of_its_oxygens_on_Si": 0.45, "share_of_its_oxygens_on_Hf": 0.5}}, "Si_O_Si_bridges": 43, "oxygens_on_one_Si": 11, "O_O_bonds": 0}, "structure_from_the_learned_potentials": {"cell_angstrom": [10.5, 10.5, 30.0], "elements": "O Si O Si O O Si Si O Si O Si O O O O Si O O O O Si Si O O O Si O O O O O Si O O O O Si O O O O Si O O Si Si Si O O O Si O O Si O O O O O O Si Si O O O O O Si Si Si Si O O O O O Hf O Hf O Hf O O O O Hf O O O Hf O O O Hf Hf O O O O O Hf O O O Hf O O O O O Hf Hf Hf Hf Hf Hf O O Hf O O O O Hf Hf O Hf O O Hf O Hf O O O O Hf Hf Hf O O O O O O O Mo Yb O O O O Yb O O O O O Mo Yb O Mo O Mo O O Yb O O", "tags": "11000111100000111010100001100110101010001001010000001100100111111111110012121112111122121221121111122122122212211212212221221212222211112212121111111111111111111111111111", "positions_angstrom": [[9.198, 9.224, 16.88], [8.221, 0.574, 11.111], [5.775, 4.204, 5.718], [0.482, 7.724, 6.361], [7.397, 4.171, 7.727], [4.052, 5.63, 12.621], [3.675, 9.84, 12.945], [1.677, 0.08, 15.482], [9.023, 10.206, 12.191], [7.151, 4.893, 6.281], [1.87, 5.605, 8.596], [2.647, 4.184, 8.607], [4.549, 8.046, 6.619], [10.038, 4.964, 7.592], [6.901, 2.657, 9.791], [6.749, 5.071, 10.502], [6.395, 6.537, 9.993], [0.224, 9.252, 5.816], [7.638, 7.588, 9.78], [6.677, 8.81, 7.732], [4.89, 0.33, 13.236], [1.114, 0.074, 6.269], [10.056, 5.0, 5.961], [2.691, 8.866, 8.522], [0.391, 0.531, 7.637], [0.764, 8.288, 13.052], [4.465, 4.106, 13.002], [0.072, 7.45, 7.936], [1.223, 1.496, 5.488], [10.097, 5.807, 10.063], [2.724, 3.642, 10.111], [8.544, 4.627, 5.457], [2.408, 8.786, 10.175], [0.797, 4.043, 5.481], [3.171, 3.241, 12.589], [3.434, 2.932, 5.772], [7.131, 10.204, 10.197], [5.918, 7.465, 7.25], [4.088, 4.281, 7.871], [10.306, 6.548, 5.479], [1.972, 9.675, 16.805], [8.363, 1.619, 7.822], [0.286, 5.98, 8.617], [0.849, 4.38, 11.835], [2.669, 10.062, 6.322], [7.122, 3.548, 11.145], [9.507, 0.617, 8.445], [7.537, 9.067, 9.077], [5.611, 6.534, 8.542], [2.092, 7.518, 6.309], [8.942, 9.605, 8.549], [4.738, 3.371, 6.675], [1.278, 1.807, 11.53], [9.474, 1.058, 10.057], [7.131, 2.637, 8.212], [1.788, 3.089, 7.734], [7.49, 1.789, 11.965], [5.706, 2.26, 7.445], [6.842, 6.506, 6.313], [5.875, 3.529, 12.314], [3.013, 9.892, 11.392], [1.967, 3.215, 11.5], [4.125, 7.105, 11.942], [5.509, 7.259, 11.141], [4.036, 8.249, 13.099], [2.958, 7.371, 10.813], [2.46, 10.223, 14.045], [0.863, 9.095, 10.322], [9.125, 9.906, 15.418], [9.914, 4.972, 11.438], [1.808, 2.898, 6.097], [3.081, 8.616, 6.957], [5.602, 1.588, 16.333], [2.079, 9.028, 24.539], [7.895, 0.451, 15.228], [5.58, 9.026, 24.535], [5.607, 0.177, 20.65], [0.355, 1.606, 20.428], [0.293, 0.249, 18.934], [3.83, 2.629, 24.102], [7.36, 2.923, 18.584], [3.801, 1.65, 20.377], [9.02, 2.756, 20.634], [3.741, 8.263, 18.769], [3.832, 4.098, 22.711], [7.332, 4.097, 22.72], [5.552, 4.294, 19.144], [2.088, 6.585, 24.484], [2.092, 0.268, 20.781], [0.329, 4.101, 22.723], [7.329, 2.624, 24.106], [2.137, 2.806, 20.635], [9.031, 0.244, 20.846], [9.079, 6.584, 24.491], [3.769, 6.849, 20.417], [2.073, 4.235, 19.144], [0.106, 10.405, 14.943], [8.78, 8.567, 14.418], [2.071, 8.071, 20.509], [2.083, 3.777, 24.531], [7.334, 1.372, 22.52], [1.92, 9.509, 18.854], [3.838, 6.626, 22.525], [0.322, 1.375, 22.525], [9.598, 1.865, 16.792], [5.582, 5.216, 23.008], [0.327, 9.347, 22.726], [7.332, 6.625, 22.529], [3.816, 2.964, 18.693], [3.828, 9.346, 22.719], [9.078, 3.776, 24.539], [9.112, 4.207, 19.217], [0.352, 6.969, 20.472], [3.831, 7.878, 24.112], [9.116, 9.465, 19.118], [0.329, 7.88, 24.119], [9.08, 5.216, 23.015], [0.288, 8.195, 18.704], [5.581, 1.332, 24.471], [7.33, 7.877, 24.116], [3.828, 1.372, 22.52], [0.262, 5.641, 18.93], [7.332, 9.344, 22.721], [5.581, 6.582, 24.485], [7.461, 1.608, 16.928], [0.328, 2.628, 24.109], [6.193, 5.675, 14.22], [5.581, 10.46, 23.002], [0.332, 6.627, 22.534], [9.078, 9.028, 24.543], [2.078, 10.464, 23.008], [5.577, 3.774, 24.532], [7.468, 6.858, 20.379], [1.95, 1.642, 15.928], [5.554, 5.546, 20.848], [0.174, 3.547, 14.788], [2.078, 1.336, 24.476], [9.078, 10.464, 23.009], [7.364, 1.589, 20.351], [2.083, 5.217, 23.009], [2.065, 5.528, 20.86], [9.076, 1.334, 24.482], [0.35, 3.033, 18.932], [3.775, 0.249, 18.842], [5.679, 8.044, 20.286], [8.703, 3.928, 11.497], [4.734, 3.524, 14.528], [6.632, 4.887, 15.653], [6.293, 1.699, 13.84], [7.622, 0.394, 18.669], [7.348, 5.34, 19.027], [5.387, 4.512, 16.998], [1.918, 3.996, 17.048], [0.586, 10.425, 11.871], [8.045, 7.772, 18.645], [7.453, 3.268, 15.392], [9.504, 6.098, 12.626], [0.117, 6.735, 15.28], [9.103, 5.5, 20.871], [0.259, 3.216, 16.427], [9.53, 6.922, 17.251], [7.759, 6.071, 16.286], [5.153, 9.43, 19.068], [5.939, 9.31, 17.604], [10.015, 7.402, 13.78], [9.614, 4.492, 17.113], [3.794, 5.485, 18.975], [3.805, 2.788, 16.382], [5.607, 2.754, 20.527], [9.154, 8.11, 20.779]]}, "structure_after_r2SCAN": {"cell_angstrom": [10.5, 10.5, 30.0], "elements": "O Si O Si O O Si Si O Si O Si O O O O Si O O O O Si Si O O O Si O O O O O Si O O O O Si O O O O Si O O Si Si Si O O O Si O O Si O O O O O O Si Si O O O O O Si Si Si Si O O O O O Hf O Hf O Hf O O O O Hf O O O Hf O O O Hf Hf O O O O O Hf O O O Hf O O O O O Hf Hf Hf Hf Hf Hf O O Hf O O O O Hf Hf O Hf O O Hf O Hf O O O O Hf Hf Hf O O O O O O O Mo Yb O O O O Yb O O O O O Mo Yb O Mo O Mo O O Yb O O", "tags": "11000111100000111010100001100110101010001001010000001100100111111111110012121112111122121221121111122122122212211212212221221212222211112212121111111111111111111111111111", "positions_angstrom": [[9.362, 9.431, 16.569], [8.246, 0.562, 11.091], [5.775, 4.204, 5.718], [0.482, 7.724, 6.361], [7.397, 4.171, 7.727], [4.028, 5.66, 12.519], [3.735, 9.88, 12.742], [1.725, 0.231, 15.158], [9.048, 10.202, 12.18], [7.151, 4.893, 6.281], [1.87, 5.605, 8.596], [2.647, 4.184, 8.607], [4.549, 8.046, 6.619], [10.038, 4.964, 7.592], [6.884, 2.655, 9.776], [6.811, 5.105, 10.488], [6.419, 6.554, 9.97], [0.224, 9.252, 5.816], [7.662, 7.597, 9.784], [6.677, 8.81, 7.732], [4.952, 0.355, 13.055], [1.114, 0.074, 6.269], [10.056, 5.0, 5.961], [2.691, 8.866, 8.522], [0.391, 0.531, 7.637], [0.884, 8.279, 12.849], [4.49, 4.156, 12.854], [0.072, 7.45, 7.936], [1.223, 1.496, 5.488], [10.083, 5.825, 10.051], [2.786, 3.651, 10.11], [8.544, 4.627, 5.457], [2.392, 8.799, 10.124], [0.797, 4.043, 5.481], [3.182, 3.256, 12.589], [3.434, 2.932, 5.772], [7.137, 10.203, 10.203], [5.918, 7.465, 7.25], [4.088, 4.281, 7.871], [10.306, 6.548, 5.479], [2.061, 9.811, 16.451], [8.363, 1.619, 7.822], [0.286, 5.98, 8.617], [0.892, 4.412, 11.781], [2.669, 10.062, 6.322], [7.16, 3.575, 11.077], [9.507, 0.617, 8.445], [7.537, 9.067, 9.077], [5.611, 6.534, 8.542], [2.092, 7.518, 6.309], [8.942, 9.605, 8.549], [4.738, 3.371, 6.675], [1.3, 1.839, 11.489], [9.487, 1.06, 10.055], [7.131, 2.637, 8.212], [1.788, 3.089, 7.734], [7.543, 1.802, 11.916], [5.706, 2.26, 7.445], [6.842, 6.506, 6.313], [5.861, 3.516, 12.168], [3.107, 9.92, 11.209], [1.997, 3.238, 11.471], [4.113, 7.141, 11.859], [5.507, 7.286, 11.091], [4.033, 8.292, 13.013], [2.918, 7.382, 10.778], [2.487, 10.345, 13.754], [0.857, 9.132, 10.312], [9.2, 10.024, 15.074], [9.941, 4.961, 11.396], [1.808, 2.898, 6.097], [3.081, 8.616, 6.957], [5.726, 1.731, 16.059], [2.243, 9.242, 24.091], [7.962, 0.561, 14.939], [5.743, 9.24, 24.087], [5.746, 0.368, 20.23], [0.516, 1.8, 20.001], [0.463, 0.426, 18.552], [3.994, 2.842, 23.653], [7.54, 3.116, 18.211], [3.955, 1.843, 19.95], [9.189, 2.947, 20.227], [3.887, 8.452, 18.35], [3.996, 4.312, 22.262], [7.496, 4.31, 22.271], [5.719, 4.493, 18.745], [2.252, 6.799, 24.035], [2.269, 0.465, 20.365], [0.493, 4.315, 22.274], [7.493, 2.838, 23.657], [2.293, 2.995, 20.213], [9.197, 0.446, 20.432], [9.243, 6.798, 24.042], [3.92, 7.05, 19.983], [2.219, 4.433, 18.736], [0.168, 10.56, 14.577], [8.874, 8.593, 14.243], [2.226, 8.257, 20.104], [2.247, 3.99, 24.083], [7.497, 1.585, 22.071], [2.054, 9.67, 18.468], [4.002, 6.84, 22.077], [0.486, 1.589, 22.076], [9.733, 2.012, 16.427], [5.746, 5.429, 22.559], [0.491, 9.56, 22.277], [7.496, 6.838, 22.08], [3.964, 3.161, 18.323], [3.992, 9.56, 22.27], [9.241, 3.989, 24.091], [9.269, 4.389, 18.816], [0.503, 7.164, 20.044], [3.995, 8.091, 23.664], [9.273, 9.661, 18.704], [0.493, 8.093, 23.67], [9.243, 5.43, 22.567], [0.437, 8.375, 18.318], [5.745, 1.546, 24.023], [7.494, 8.09, 23.667], [3.992, 1.585, 22.071], [0.414, 5.818, 18.526], [7.496, 9.557, 22.272], [5.745, 6.796, 24.036], [7.605, 1.796, 16.567], [0.492, 2.842, 23.661], [6.335, 5.775, 13.817], [5.744, 10.674, 22.554], [0.496, 6.841, 22.085], [9.241, 9.241, 24.095], [2.242, 10.677, 22.56], [5.741, 3.988, 24.084], [7.628, 7.054, 19.952], [2.013, 1.786, 15.612], [5.712, 5.758, 20.423], [0.273, 3.678, 14.413], [2.242, 1.55, 24.028], [9.242, 10.678, 22.56], [7.539, 1.794, 19.933], [2.246, 5.431, 22.561], [2.22, 5.733, 20.438], [9.24, 1.547, 24.034], [0.503, 3.218, 18.536], [3.927, 0.456, 18.397], [5.837, 8.241, 19.853], [8.743, 3.904, 11.448], [4.869, 3.682, 14.382], [6.747, 5.024, 15.281], [6.308, 1.746, 13.658], [7.783, 0.589, 18.292], [7.519, 5.525, 18.636], [5.54, 4.708, 16.68], [2.06, 4.152, 16.675], [0.61, 10.472, 11.856], [8.173, 7.972, 18.257], [7.574, 3.4, 15.073], [9.519, 6.07, 12.584], [0.324, 6.816, 15.088], [9.273, 5.701, 20.45], [0.379, 3.368, 16.055], [9.634, 7.068, 16.896], [7.899, 6.208, 15.887], [5.286, 9.627, 18.659], [6.08, 9.522, 17.192], [10.125, 7.432, 13.6], [9.748, 4.661, 16.741], [3.939, 5.671, 18.58], [3.896, 2.902, 16.102], [5.77, 2.933, 20.102], [9.311, 8.301, 20.366]]}, "run_times": ["melt and quench of 2 cells with the learned potential PET-MAD, 64 runs (170 atoms): 2,215 to 4,688 s each on 4 vCPUs (AMD EPYC, Intel Xeon).", "r²SCAN relaxation in VASP, 128 runs (170 atoms): 1,305 to 7,396 s each on 16 vCPUs (AMD EPYC, Intel Xeon).", "HSE06 single point in VASP, 4 runs (170 atoms): 1,923 to 3,424 s each on 16 vCPUs (AMD EPYC, Intel Xeon)."]}